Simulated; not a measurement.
{"formula": "Y3Pd12In", "space_group": "P4/mmm", "property": "optical response and colour of a metal", "method": {"name": "r²SCAN", "program": "dft", "known_error": "In our tests on 21 metals, its reflectance near 633 nm missed the measured one by 4 percentage points in the median, but by 19 to 28 in copper, TiN and AuAl₂, and in an earlier test by 38 in VN."}, "notes": ["The spectrum is that of independent particles, without local fields or spin–orbit coupling. The free electrons' damping isn't calculated, but taken as 0.1 eV. The transitions between bands are smeared by 0.1 eV, and their lifetimes, which would smooth peaks and dips, are left out.", "A reflectance is a flat surface's at normal incidence, and the colour is that of its mirror reflection in daylight. They and ε are means over polarisations. The film is free-standing and has that mean ε, and the sunlight is AM1.5G. The sphere is far smaller than the wavelength, and a value for a range is a mean over photon energy.", "The lowest plasmon is taken as the first energy at which ε₁ rises through zero with an ε₂ under 2, or under 5 if that zero is sharp. The strongest peak of energy loss can lie far higher. Over 8 eV ε₁ often grazes zero, so the plasmon can be many eV wide, and another zero could have counted. Its energy hasn't been tested against measurement."], "structure": {"cell": {"a": 4.081, "c": 16.222}, "sites": [["Y", "1a", 0, 0, 0], ["Y", "2g", 0, 0, 0.254], ["Pd", "1c", 0.5, 0.5, 0], ["Pd", "1d", 0.5, 0.5, 0.5], ["Pd", "2h", 0.5, 0.5, 0.2529], ["Pd", "4i", 0, 0.5, 0.1264], ["Pd", "4i", 0, 0.5, 0.3803], ["In", "1b", 0, 0, 0.5]], "relaxed_in": "r²SCAN", "starting_structure": "a calculated one from the Alexandria database"}, "values": {"unscreened_plasma_energy_of_free_electrons_eV": 3.71, "least_unscreened_plasma_energy_over_polarisations_eV": 3.19, "polarisation_of_plasmon_and_onset": "across c", "lowest_plasmon_eV": 9.41, "interband_onset_eV": null, "reflectance_percent": {"450 nm": 56, "550 nm": 52, "633 nm": 49, "650 nm": 48}, "permittivity_at_633_nm": {"ε1": 12, "ε2": 20}, "interband_ε2": {"0.5 eV": 64, "0.75 eV": 24, "1 eV": 17, "1.25 eV": 12, "1.5 eV": 14, "2 eV": 21, "3 eV": 19, "5 eV": 8.9}, "colour_CIELAB": {"L*": 77, "a*": -1, "b*": -4, "C*": 4}, "sunlight_absorbed_by_an_opaque_piece_percent": 47, "daylight_through_a_10_nm_film_percent": 19, "width_of_hyperbolic_range_eV": 0.0, "absorption_of_a_small_sphere_in_water_um2_per_um3": {"400 to 700 nm": 11, "700 to 1350 nm": 6.4}, "mean_interband_ε2_from_800_to_2500_nm": 22}, "ground_state": {"method": "r²SCAN", "program": "dft", "energy_above_hull_meV_per_atom": 8, "magnetic_order": "none"}, "notes_on_the_results": {"notes": ["The free electrons' plasma energy is 3.71 eV (3.9 across c and 3.2 along c). The plasmon is given for light polarised across c, where the crystal conducts best. That polarisation's ε₁ first rises through zero at 1.14 eV, but with an ε₂ of 13 that is too damped to count as a plasmon. The lowest zero that is sharp, or has little loss, is the plasmon at 9.41 eV.", "Up to 8 eV, the mean ε₂ of the transitions between bands has local peaks of 24 at 2.3 eV and 11 at 4.4 eV. For light polarised across c, the ε₂ of the transitions between bands is already over 1 at 0.3 eV, the lowest energy that is looked at, so no onset is given. A clear window, in which it stays under 1 just above the plasmon, is looked for only where the plasmon lies under 5 eV.", "At 633 nm, depending on the polarisation, it reflects 48% across c and 50% along c, a contrast of 2 points.", "Between 0.5 and 5 eV, a small sphere of it in water absorbs with its most prominent peak at 1.20 eV, where its cross-section for each volume is 8.1 μm² per μm³ and ε is 2.4 + 13i for the polarisation that absorbs most. By 5 eV that cross-section has risen further, to 59. The sphere's plasmon needs ε₁ near −3.5 and a small ε₂.", "From 4.19 eV to 4.37 eV, ε₁ is negative for one polarisation and positive for another, and that is the widest of several such stretches. But to count as hyperbolic it has to be larger in size than ε₂ in both, and no such range is 0.05 eV wide. Within that stretch it comes nearest at 4.28 eV, where ε is 0.52 + 11i across c and −1.4 + 11i along c."]}, "run_times": {"this_property": ["r²SCAN single point with independent-particle optics (16 atoms, 256 k-points, 128-point k-mesh for the optics, 289 bands, k·p interpolation between the k-points): 8.0 min on 4 vCPUs (Intel Xeon)."]}}